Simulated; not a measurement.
{"formula": "BaTb2O4", "space_group": "Pnma", "property": "relaxed structure and formation energy", "method": {"name": "r²SCAN", "program": "our DFT code", "known_error": "On compounds of trivalent lanthanides with 4f in the core in our tests, it missed measured volumes by 1.5% and five formation enthalpies by 0.1 eV per atom on average. Its competing phases and elements may have used any of our builds. Put on one zero, their energies agreed within 0.13 meV per atom in nine of ten, but about one magnetic run in fifty ended in another state."}, "notes": ["A learned potential took the relaxation's first steps, and DFT finished it. No distortion of lower symmetry was looked for, except any that an order of spins or orbitals brings, so the crystal may be unstable against one.", "The hull is built from a list of measured and predicted phases of these elements, in the same method. Most of those were relaxed by a learned potential and then loosely by DFT, which in a few left the potential's cell as it was.", "A label such as Tb1 counts that element's sites, in the structure's order.", "The formation energy is relative to bcc Ba, hcp Tb (taken without spin, though weak 5d moments would lower that metal by about 20 meV per atom in r²SCAN with 4f frozen) and O₂ molecules.", "Tb is calculated as trivalent, with its 4f electrons held in the core, so their moment and levels are left out. Its PAW file is pslibrary's, regenerated with an added f projector that was set by agreement with VASP.", "Holding 4f in the core leaves false steps in formation energy from one lanthanide to the next. In our tests against measurement, and relative to La₂O₃, the sesquioxides in plain r²SCAN are bound too weakly by 0.4 eV for each Pr, 0.25 for Nd and 0.1 for Sm, and too strongly by up to 0.1 for Tb to Er and 0.2 for Tm. Gd's and Lu's, with 4f in the valence, are 0.15 and 0.2 too weak on that scale. The steps are smaller in alloys. The energy above the hull mostly cancels these steps. A frozen 4f shell overstates the lanthanides' contraction. In our r²SCAN tests against measured cells, insulators' volumes were typically 2% too large with Pr or Nd and 1 to 2% too small with Dy to Tm, against 0.5% too large with Y, La or Lu. Tb's filled 4f level can really lie above the anions' bands, and narrow the gap greatly. Tb₂O₃'s measured optical gap is 3.8 eV (quoted by Gillen et al., arXiv:1208.0503), while in our test HSE06 gave 5.1 with Tb's 4f shell frozen.", "The gap in r²SCAN is usually too narrow, unless a real 4f level lies inside it."], "caution": "Some of these results are doubtful; see the notes after them.", "structure": {"cell": {"a": 10.44, "b": 3.476, "c": 12.169}, "sites": [["Ba", "4c", 0.2473, 0.25, 0.1487], ["Tb", "4c", 0.0749, 0.25, 0.3889], ["Tb", "4c", 0.0775, 0.25, 0.8904], ["O", "4c", 0.0706, 0.25, 0.5747], ["O", "4c", 0.29, 0.25, 0.8391], ["O", "4c", 0.3831, 0.25, 0.5183], ["O", "4c", 0.482, 0.25, 0.2827]], "relaxed_in": "r²SCAN", "before_relaxation": {"source": "a calculated one from the Materials Project", "space_group": "Pnma", "cell": {"a": 10.463, "b": 3.481, "c": 12.174}, "sites": [["Ba", "4c", 0.2471, 0.25, 0.1491], ["Tb", "4c", 0.0745, 0.25, 0.3891], ["Tb", "4c", 0.0776, 0.25, 0.8905], ["O", "4c", 0.07, 0.25, 0.5743], ["O", "4c", 0.2903, 0.25, 0.8398], ["O", "4c", 0.384, 0.25, 0.518], ["O", "4c", 0.4813, 0.25, 0.2826]]}}, "values": {"formation_energy_eV_per_atom": -3.583, "energy_above_hull_meV_per_atom": 0, "band_gap_eV": 3.76, "gap_is_direct": true, "least_direct_gap_eV": 3.76, "density_g_per_cm3": 7.81, "volume_Å3_per_atom": 15.77, "magnetic_order_without_4f_moments": "none", "dimensions_of_bonding": 3, "is_polar": false, "nearest_neighbours_Å": {"Tb–O": 2.26, "Ba–O": 2.72}, "neighbours": {"Ba": "8 O at 2.72 to 2.94 Å", "Tb1 and Tb2": "6 O at 2.26 to 2.37 Å [TbO₆ octahedron, angles 78 to 106°]", "O1 and O2": "3 Tb at 2.26 to 2.35 Å and 2 Ba at 2.73 to 2.92 Å", "O3": "3 Tb (1 at 2.31 and 2 at 2.37 Å) and 2 Ba at 2.72 Å", "O4": "3 Tb (2 at 2.26 and 1 at 2.30 Å) and 2 Ba at 2.89 and 2.94 Å"}, "shortest_distances_of_other_pairs_Å": {"Ba–Tb": 3.43, "Ba–Ba": 3.48, "Tb–Tb": 3.48}, "lowest_mixture_of_other_formulas": [{"formula": "Ba3Tb4O9", "space_group": "R3", "share_of_atoms": 0.762, "formation_energy_eV_per_atom": -3.454, "structure_is_by_analogy": true}, {"formula": "Tb2O3", "space_group": "Ia-3", "share_of_atoms": 0.238, "formation_energy_eV_per_atom": -3.871, "structure_is_from": "the Materials Project"}], "energy_above_that_mixture_meV_per_atom": -30}, "notes_on_the_results": {"notes": ["Through its 8 O, Ba shares faces with 2 Ba and 2 Tb, edges with 5 Tb, and corners with 2 Ba and 8 Tb. Through its 6 O, Tb1 shares faces with 2 Ba, edges with 4 Tb, and corners with 6 Ba and 4 Tb (Tb–O–Tb 121 to 130°). Through its 6 O, Tb2 shares edges with 5 Ba and 4 Tb, and corners with 2 Ba and 4 Tb (Tb–O–Tb 121 to 130°).", "Learned potentials relaxed some other structures of this formula and put them higher, and DFT didn't calculate them, so one may still be lower. The nearest is in space group Cmcm, and is estimated to lie about 40 meV per atom higher.", "The relaxed crystal is itself among the listed phases, one from the Materials Project, and the Materials Project or the COD lists a sample in its space group.", "No moments survive from a start with parallel spins.", "The band gap is direct, at Γ."]}, "run_times": {"relaxation_and_ground_state": ["The learned potential PET-OMat, first guess at the structure, which DFT may not use (28 atoms): 14 s on 4 vCPUs (AMD EPYC).", "Our DFT code, r²SCAN single point (28 atoms, 24 k-points, spin-polarised): 37 s on 4 vCPUs (AMD EPYC).", "Our DFT code, r²SCAN single point (28 atoms, 108 k-points): 13 s on 16 vCPUs (AMD EPYC).", "Our DFT code, r²SCAN relaxation (28 atoms, 24 k-points, 5 steps): 13 s on 16 vCPUs (AMD EPYC).", "Our DFT code, r²SCAN single point with band energies (28 atoms, 24 k-points, bands at 52 k-points): 16 s on 16 vCPUs (AMD EPYC).", "Our DFT code, r²SCAN single point with band energies (28 atoms, 24 k-points, bands at 4 k-points): 22 s on 4 vCPUs (AMD EPYC).", "Together these used 16 vCPU-minutes."]}}